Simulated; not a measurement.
{"formula": "NaFeTaSe3", "space_group": "P2_1/m", "property": "relaxed structure and formation energy", "method": {"name": "r²SCAN", "program": "dft", "known_error": "On compounds other than oxides and halides in our tests, it missed measured formation enthalpies by 0.06 eV per atom and volumes by 1.6% on average. Its competing phases and elements may have used any of our builds. Put on one zero, their energies agreed within 0.13 meV per atom in nine of ten, but about one magnetic run in fifty ended in another state."}, "notes": ["The values with spin–orbit coupling rest on a further run, with no atom moved and the spins started along c. All the others leave it out.", "The hull is built from a list of measured and predicted phases of these elements, in the same method. Most of those were relaxed by a learned potential and then loosely by DFT, which in a few left the potential's cell as it was.", "In our tests the cohesive energies of 22 transition metals missed by 0.4 eV per atom on average, and a compound carries its elements' errors in proportion.", "A label such as Se1 counts that element's sites, in the structure's order.", "Our list of phases has no other structure of this formula, so none was compared.", "Its gap is called direct or indirect in the zone of the magnetic cell, which is twice as large as the crystal's primitive cell and folds its bands.", "r²SCAN's large moments can open a gap in a chalcogenide or pnictide of Fe, Co or Ni that is really a metal, as FeSe is, though a real gap may also be over twice as wide.", "r²SCAN can choose the wrong magnetic order, or give one to a crystal that really has none.", "r²SCAN puts the magnetic metals Cr, Fe and Co too low in energy beside many of their compounds, so this crystal's energy above the hull may be too high."], "caution": "Some of these results are doubtful; see the notes after them.", "values": {"formation_energy_eV_per_atom": -0.899, "energy_above_hull_meV_per_atom": 10, "cohesive_energy_eV_per_atom": 4.45, "band_gap_eV": 0.3, "gap_is_direct": false, "least_direct_gap_eV": 0.32, "density_g_per_cm3": 6.62, "volume_Å3_per_atom": 20.75, "magnetic_order": "antiferromagnetic", "kind_of_order_is_decided_in_this_method": true, "net_moment_μB_per_formula_unit": 0.0, "formation_energy_with_spin_orbit_eV_per_atom": -0.895, "band_gap_with_spin_orbit_eV": 0.3, "dimensions_of_bonding": 3, "is_polar": false, "nearest_neighbours_Å": {"Fe–Se": 2.41, "Ta–Se": 2.57, "Na–Se": 2.96}, "neighbours": {"Na": "7 Se at 2.96 to 3.42 Å [1 more Se at 3.82 Å]", "Fe": "4 Se (1 at 2.41, 2 at 2.49 and 1 at 2.52 Å), 2 Fe at 2.62 Å and 2 Ta at 2.75 Å [FeSe₄ tetrahedron, angles 93 to 118°]", "Ta": "6 Se at 2.57 to 2.74 Å and 2 Fe at 2.75 Å [TaSe₆ octahedron, angles 78 to 109°]", "Se1": "1 Fe at 2.41 Å, 2 Ta at 2.59 Å and 2 Na at 3.06 Å", "Se2": "3 Fe (2 at 2.49 and 1 at 2.52 Å), 1 Ta at 2.57 Å and 3 Na (2 at 3.04 and 1 at 3.42 Å)", "Se3": "3 Ta (2 at 2.67 and 1 at 2.74 Å) and 2 Na at 2.96 Å"}, "shortest_distances_of_other_pairs_Å": {"Na–Na": 3.61, "Ta–Ta": 3.61, "Na–Fe": 3.76, "Na–Ta": 3.89}, "lowest_mixture_of_other_formulas": [{"formula": "NaTa3Se6", "space_group": "P6_3/mcm", "share_of_atoms": 0.556, "formation_energy_eV_per_atom": -1.05, "structure_is_by_analogy": true}, {"formula": "Na3Fe2Se4", "space_group": "Pnma", "share_of_atoms": 0.333, "formation_energy_eV_per_atom": -0.929, "structure_is_from": "the Materials Project"}, {"formula": "Fe", "share_of_atoms": 0.074}, {"formula": "FeSe", "space_group": "P4/nmm", "share_of_atoms": 0.037, "formation_energy_eV_per_atom": -0.411, "structure_is_from": "the Materials Project"}], "energy_above_that_mixture_meV_per_atom": 10}, "structure": {"cell": {"a": 7.794, "b": 3.609, "c": 9.541, "beta": 111.88}, "sites": [["Na", "2e", 0.2326, 0.25, 0.217], ["Fe", "2e", 0.4168, 0.25, 0.898], ["Ta", "2e", 0.7912, 0.25, 0.3158], ["Se", "2e", 0.4276, 0.25, 0.6489], ["Se", "2e", 0.7626, 0.25, 0.0386], ["Se", "2e", 0.9388, 0.25, 0.6257]], "relaxed_in": "r²SCAN", "before_relaxation": {"source": "a guess, made by putting other elements into a known structure and scaling its cell", "space_group": "P2_1/m", "cell": {"a": 8.323, "b": 3.559, "c": 9.451, "beta": 115.43}, "sites": [["Na", "2e", 0.2481, 0.25, 0.2312], ["Fe", "2e", 0.4093, 0.25, 0.8892], ["Ta", "2e", 0.7916, 0.25, 0.3205], ["Se", "2e", 0.3999, 0.25, 0.6434], ["Se", "2e", 0.7245, 0.25, 0.0445], ["Se", "2e", 0.9629, 0.25, 0.6305]]}}, "notes_on_the_results": {"notes": ["DFT reaches this structure both by itself and after a learned potential has taken the relaxation's first steps. No distortion of lower symmetry was looked for, except any that an order of spins or orbitals brings, so the crystal may be unstable against one.", "Through its 7 Se, Na shares faces with 2 Na and 1 Ta, edges with 2 Na, 3 Fe and 1 Ta, and corners with 5 Fe and 8 Ta. Through its 4 Se, Fe shares edges with 3 Na, 2 Fe and 2 Ta, and corners with 5 Na, 2 Fe (Fe–Se–Fe 93°) and 1 Ta. Through its 6 Se, Ta shares a face with 1 Na, edges with 1 Na, 2 Fe and 4 Ta, and corners with 8 Na and 1 Fe.", "The formation energy is relative to bcc Na, ferromagnetic bcc Fe, bcc Ta and trigonal Se.", "Spin–orbit coupling changes the gap by at most a third, and on average narrows the direct gaps by under a third of the least one, so the bands are taken not to be inverted by it. Its band edges weren't searched for again with spin–orbit coupling, so its gap with that may be too wide."]}, "run_times": {"relaxation_and_ground_state": ["The learned potential PET-OMat, first guess at the structure, which DFT may not use (12 atoms): 9 s on 4 vCPUs (Intel Xeon).", "r²SCAN single point (12 atoms, 48 k-points, spin-polarised): 72 s on 4 vCPUs (Intel Xeon).", "r²SCAN single point (12 atoms, 168 k-points, spin-polarised, light settings): 29 s on 16 vCPUs (Intel Xeon).", "r²SCAN relaxation, 3 runs (12 atoms, spin-polarised): from 12 s (60 k-points, 2 steps) to 50 s (160 k-points, 7 steps) on 16 vCPUs (Intel Xeon), summing to 88 s.", "r²SCAN single point, 2 runs (12 atoms): 26 s (40 k-points, spin-polarised) and 28 s (168 k-points, light settings) on 4 vCPUs (Intel Xeon).", "r²SCAN single point, 16 runs (spin-polarised): from 19 s (12 atoms, 192 k-points, light settings) to 2.3 min (48 atoms, 60 k-points, light settings) on 16 vCPUs (Intel Xeon), summing to 12 min.", "r²SCAN single point with band energies, 4 runs (24 atoms, spin-polarised): from 28 s (24 k-points, bands at 11 k-points) to 3.0 min (192 k-points, bands at 63 k-points) on 16 vCPUs (Intel Xeon), summing to 8.3 min.", "r²SCAN+SOC single point with band energies (24 atoms, 24 k-points, bands at 11 k-points): 82 s on 16 vCPUs (Intel Xeon).", "Together these used 6.5 vCPU-hours."]}}